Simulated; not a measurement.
{"material": "Cr(110) on RuO₂(110) (rutile structure)", "family": "metal films on ceramics with which they would react", "design": {"metal": "Cr(110)", "substrate": "RuO2(110)"}, "interface": "Cr(110) on RuO₂(110) (rutile structure)", "metal_structure": "bcc", "model": "A clean film on a clean face, at 0 K. It is strained to a common cell with at least six of its atoms to a layer, and never to a smaller one or a multiple of that, even where the two lattices match, so it usually meets the face at many different sites. The work of adhesion is the work to part them, or twice the metal's surface energy if that is less. The contact angle follows from it by the Young–Dupré equation.", "method": "r²SCAN+rVV10 with PAW at 450 eV, in our DFT code. The learned potential PET-MAD searched for the face's reconstruction and the film's placing, and DFT relaxed the lowest that it found, with the ceramic's lower half held and the film's outer layers rigid. There is no dipole correction. Each material's crystal and surface energy, and an insulator's band edges, were calculated once beforehand, and aren't among this design's timed runs.", "check_against_measurements": {"summary": "This method failed its check. On 45 pairs that would react, changes in the work of adhesion were 1.3 J/m² from those of liquid drops, mostly read at second hand, where 0.45 was allowed and predicting none gives 0.94. Under half of the large changes had the right sign. The drops' works were divided by 0.78, for temperature. A real drop lies on the products of its reaction, while this film lies on the unreacted crystal. The angle was not scored, and the height and any barrier are unchecked.", "properties": {}}, "known_limit": "There is no Hubbard U, and no spin unless the metal is a magnet, so the oxide's metal ions at the cut face may be poorly described.", "warnings": ["This method makes chromium far too magnetic, with 2.4 to 2.8 μB inside test films and a lattice constant of 2.945 Å in our DFT code, and 2.7 μB and 2.950 Å for the crystal in VASP, against a measured 0.62 μB and 2.884 Å (as quoted by Harris-Lee et al. 2021, arXiv:2103.02532). Held nonmagnetic, in cells of other strains, its surface energy was a quarter higher, and its work to part about 0.1 J/m² higher on three oxides and 1.0 higher on one nitride. So its values needn't be real chromium's.", "The pair was screened for reactions by a potential with no spin, which can miss this metal's."], "caution": "Some of these results are doubtful; see the notes after them.", "work_of_adhesion_J_per_m2": 3.79, "work_to_part_J_per_m2": 3.79, "work_to_part_before_sides_relax_J_per_m2": 5.46, "work_to_part_by_PET_MAD_J_per_m2": 4.11, "given_back_as_sides_relax_J_per_m2": {"film": 0.33, "ceramic": 1.34}, "contact_angle_degrees": 78, "metal_surface_energy_J_per_m2": 3.13, "ceramic_surface_energy_mean_of_both_faces_J_per_m2": 1.71, "first_layer_above_highest_ceramic_atom_angstrom": 1.14, "first_layer_to_nearest_ceramic_atom": {"Cr–O": {"least_angstrom": 1.82, "mean_angstrom": 1.98, "film_atoms": 10, "film_atoms_near_the_least": 9, "near_means_within_angstrom": 0.35}, "Cr–Ru": {"least_angstrom": 2.41, "mean_angstrom": 2.74, "film_atoms": 10, "film_atoms_near_the_least": 5, "near_means_within_angstrom": 0.35}}, "in_the_top_angstrom_of_a_cell_of_the_bare_face": "1 O", "area_angstrom2": 58.8, "film_principal_strains": [0.0146, -0.0547], "angle_as_laid_between_film_shortest_in_plane_bond_and_face_shortest_repeat_degrees": 30.2, "k_mesh": [4, 3, 1], "crystals": ["RuO₂ is indexed in P42/mnm, with a = 4.467 Å, c = 3.104 Å, as DFT relaxed it. It started from the Crystallography Open Database's entry 9007541, which PET-MAD relaxed first."], "structure_relaxed_by_PET_MAD": {"cell_angstrom": [[-6.317, 3.104, 0.0], [-6.317, -6.208, 0.0], [0.0, 0.0, 26.852]], "elements": ["O", "O", "O", "Ru", "Ru", "Ru", "Ru", "Ru", "Ru", "O", "O", "O", "O", "O", "O", "O", "O", "O", "O", "O", "O", "Ru", "Ru", "Ru", "Ru", "Ru", "Ru", "O", "O", "O", "O", "O", "O", "O", "O", "O", "O", "O", "O", "Ru", "Ru", "Ru", "Ru", "Ru", "Ru", "O", "O", "O", "O", "O", "O", "O", "O", "O", "Cr", "Cr", "Cr", "Cr", "Cr", "Cr", "Cr", "Cr", "Cr", "Cr", "Cr", "Cr", "Cr", "Cr", "Cr", "Cr", "Cr", "Cr", "Cr", "Cr", "Cr", "Cr", "Cr", "Cr", "Cr", "Cr", "Cr", "Cr", "Cr", "Cr", "Cr", "Cr", "Cr", "Cr", "Cr", "Cr", "Cr", "Cr", "Cr", "Cr"], "positions_angstrom": [[-9.477, -3.105, 5.5], [-3.16, -0.001, 5.5], [-9.477, -0.001, 5.5], [-6.318, -3.105, 6.749], [-6.318, 3.102, 6.749], [-6.318, -0.002, 6.749], [-9.477, -1.553, 6.582], [-3.16, 1.551, 6.582], [-3.16, -1.553, 6.582], [-5.114, -4.657, 6.62], [-5.114, 1.55, 6.62], [-5.114, -1.553, 6.62], [-7.522, -1.554, 6.62], [-7.522, -4.658, 6.62], [-7.522, 1.55, 6.62], [-9.477, -3.104, 7.896], [-3.159, -0.001, 7.896], [-3.159, -3.104, 7.896], [-6.317, -3.104, 8.608], [-6.317, 3.104, 8.608], [-6.317, -0.0, 8.608], [-9.476, -3.104, 9.824], [-3.159, -0.0, 9.824], [-3.159, -3.104, 9.824], [-6.317, -1.552, 9.824], [-6.317, -4.656, 9.824], [-6.317, 1.552, 9.824], [-8.246, -1.552, 9.824], [-8.246, -4.656, 9.824], [-1.929, -1.552, 9.824], [-10.705, -1.552, 9.824], [-4.388, 1.552, 9.824], [-4.388, -1.552, 9.824], [-6.368, -3.077, 11.068], [-0.018, -0.019, 11.087], [-6.341, 0.005, 11.095], [-9.326, -3.094, 11.743], [-3.027, -0.025, 11.736], [-3.091, -3.112, 11.756], [-6.26, -3.104, 13.156], [0.175, 0.002, 13.154], [-6.123, 0.048, 13.218], [-9.477, -1.546, 12.96], [-2.97, 1.536, 12.892], [-3.132, -1.582, 12.94], [-5.061, -4.638, 12.703], [-4.882, 1.576, 13.2], [-5.054, -1.534, 12.904], [-7.477, -1.471, 13.623], [-7.392, -4.7, 13.3], [-7.457, 1.563, 13.235], [-9.228, -3.148, 14.237], [-2.942, 0.018, 14.244], [-9.996, -0.012, 14.171], [-9.003, -0.011, 15.666], [-12.914, -1.753, 15.159], [-16.864, -3.776, 15.449], [-14.096, 0.574, 15.338], [-11.778, -4.506, 15.161], [-6.654, -0.488, 15.404], [-10.583, -2.34, 15.303], [-14.099, -4.128, 15.105], [-11.564, 0.186, 15.386], [-15.481, -1.594, 15.493], [-13.503, -5.3, 17.298], [-11.064, -1.037, 17.29], [-14.807, -2.83, 17.316], [-12.313, 1.447, 17.355], [-9.833, -3.491, 17.296], [-8.505, -1.341, 17.344], [-12.345, -3.18, 17.253], [-9.758, 1.206, 17.331], [-13.542, -0.681, 17.3], [-17.399, -2.572, 17.276], [-9.15, -0.072, 19.269], [-12.94, -1.935, 19.269], [-16.73, -3.797, 19.269], [-14.203, 0.548, 19.269], [-11.676, -4.418, 19.269], [-6.623, -0.383, 19.269], [-10.413, -2.245, 19.269], [-14.203, -4.108, 19.269], [-11.676, 0.238, 19.269], [-15.467, -1.624, 19.269], [-13.572, -5.349, 21.352], [-11.045, -1.004, 21.352], [-14.835, -2.866, 21.352], [-12.308, 1.479, 21.352], [-9.781, -3.487, 21.352], [-8.518, -1.314, 21.352], [-12.308, -3.176, 21.352], [-9.781, 1.169, 21.352], [-13.572, -0.693, 21.352], [-17.362, -2.556, 21.352]]}, "structure_relaxed_by_DFT": {"cell_angstrom": [[-6.317, 3.104, 0.0], [-6.317, -6.208, 0.0], [0.0, 0.0, 26.852]], "elements": ["O", "O", "O", "Ru", "Ru", "Ru", "Ru", "Ru", "Ru", "O", "O", "O", "O", "O", "O", "O", "O", "O", "O", "O", "O", "Ru", "Ru", "Ru", "Ru", "Ru", "Ru", "O", "O", "O", "O", "O", "O", "O", "O", "O", "O", "O", "O", "Ru", "Ru", "Ru", "Ru", "Ru", "Ru", "O", "O", "O", "O", "O", "O", "O", "O", "O", "Cr", "Cr", "Cr", "Cr", "Cr", "Cr", "Cr", "Cr", "Cr", "Cr", "Cr", "Cr", "Cr", "Cr", "Cr", "Cr", "Cr", "Cr", "Cr", "Cr", "Cr", "Cr", "Cr", "Cr", "Cr", "Cr", "Cr", "Cr", "Cr", "Cr", "Cr", "Cr", "Cr", "Cr", "Cr", "Cr", "Cr", "Cr", "Cr", "Cr"], "positions_angstrom": [[-9.477, -3.105, 5.5], [-3.16, -0.001, 5.5], [-9.477, -0.001, 5.5], [-6.318, -3.105, 6.749], [-6.318, 3.102, 6.749], [-6.318, -0.002, 6.749], [-9.477, -1.553, 6.582], [-3.16, 1.551, 6.582], [-3.16, -1.553, 6.582], [-5.114, -4.657, 6.62], [-5.114, 1.55, 6.62], [-5.114, -1.553, 6.62], [-7.522, -1.554, 6.62], [-7.522, -4.658, 6.62], [-7.522, 1.55, 6.62], [-9.477, -3.104, 7.896], [-3.159, -0.001, 7.896], [-3.159, -3.104, 7.896], [-6.317, -3.104, 8.608], [-6.317, 3.104, 8.608], [-6.317, -0.0, 8.608], [-9.476, -3.104, 9.824], [-3.159, 0.0, 9.824], [-3.159, -3.104, 9.824], [-6.317, -1.552, 9.824], [-6.317, -4.656, 9.824], [-6.317, 1.552, 9.824], [-8.246, -1.552, 9.824], [-8.246, -4.656, 9.824], [-1.929, -1.552, 9.824], [-10.705, -1.552, 9.824], [-4.388, 1.552, 9.824], [-4.388, -1.552, 9.824], [-6.347, -3.086, 11.063], [-0.02, -0.018, 11.079], [-6.369, 0.004, 11.087], [-9.302, -3.095, 11.734], [-3.029, -0.013, 11.726], [-3.113, -3.108, 11.737], [-6.253, -3.079, 13.126], [0.169, 0.011, 13.123], [-6.155, 0.047, 13.2], [-9.47, -1.535, 12.915], [-2.98, 1.538, 12.874], [-3.16, -1.582, 12.902], [-5.041, -4.641, 12.723], [-4.893, 1.578, 13.17], [-5.05, -1.514, 12.939], [-7.487, -1.476, 13.635], [-7.403, -4.684, 13.336], [-7.486, 1.572, 13.252], [-9.273, -3.138, 14.267], [-2.976, -0.02, 14.268], [-10.017, -0.025, 14.222], [-8.989, 0.038, 15.718], [-12.966, -1.716, 15.186], [-16.834, -3.811, 15.534], [-14.146, 0.621, 15.392], [-11.717, -4.574, 15.132], [-6.675, -0.46, 15.5], [-10.565, -2.298, 15.391], [-14.098, -4.102, 15.126], [-11.555, 0.212, 15.508], [-15.449, -1.612, 15.56], [-13.512, -5.312, 17.547], [-11.085, -1.018, 17.54], [-14.827, -2.868, 17.542], [-12.317, 1.472, 17.559], [-9.799, -3.475, 17.537], [-8.522, -1.326, 17.576], [-12.341, -3.175, 17.446], [-9.767, 1.184, 17.591], [-13.572, -0.677, 17.514], [-17.388, -2.551, 17.517], [-9.154, -0.068, 19.635], [-12.944, -1.93, 19.635], [-16.734, -3.792, 19.635], [-14.208, 0.553, 19.635], [-11.681, -4.413, 19.635], [-6.627, -0.378, 19.635], [-10.417, -2.24, 19.635], [-14.207, -4.103, 19.635], [-11.68, 0.243, 19.635], [-15.471, -1.62, 19.635], [-13.576, -5.344, 21.718], [-11.049, -0.999, 21.718], [-14.839, -2.861, 21.718], [-12.312, 1.484, 21.718], [-9.785, -3.482, 21.718], [-8.522, -1.309, 21.718], [-12.312, -3.172, 21.718], [-9.785, 1.174, 21.718], [-13.576, -0.688, 21.718], [-17.366, -2.551, 21.718]]}, "notes_on_the_results": {"warnings": ["Some of the ceramic's atoms have moments in the joined cell, so its bare slab was relaxed with spin too, from those moments. That lowered it by 0.38 J/m², with moments that ended at up to 1.04 μB. The work to part allows for this, though only roughly, since the two cells' moments needn't be arranged alike. The ceramic's surface energy doesn't.", "The ceramic itself would cleave for less than the work of adhesion, at 3.43 J/m².", "By PET-MAD's energies of known phases, these two would react, by 0.51 eV an atom. This is their contact before any new phase has grown."]}, "run_times": ["search of a film's placings with PET-MAD (94 atoms): 81 s on 16 vCPUs (AMD EPYC).", "r²SCAN+rVV10 relaxation of a slab in our DFT code, 8 runs (40 to 94 atoms): 41 to 1,876 s each on 16 vCPUs (AMD EPYC, Intel Xeon)."]}